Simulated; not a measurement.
{"formula": "Na2ZnB6O11", "space_group": "C2/c", "property": "elastic stiffness", "method": {"name": "r²SCAN, from the stresses under strains of about 1% with the atoms relaxed, at 0 K", "program": "dft", "known_error": "In our tests of r²SCAN on semiconductors and insulators without moments, the bulk modulus was typically 6% from the measured one (167 crystals), and the shear modulus 4%, mostly too high (57)."}, "notes": ["The constants are the independent ones, in Voigt's notation, with x along a and y in the plane of a and b.", "The first three moduli are a polycrystal's, as Hill's means of Reuss's and Voigt's bounds, and they give the sound speeds and the Debye temperature. The hydrostatic bulk modulus is a single crystal's, in the limit of zero pressure. The minimum conductivity is Cahill's estimate of what vibrations alone would carry in the same solid fully disordered, at high temperature, and isn't the crystal's.", "An elastically stable crystal can still have unstable vibrations.", "The remaining notes are on the crystal's structure and ground state.", "The gap in r²SCAN is typically 20 to 30% too narrow, by our tests."], "caution": "Some of these results are doubtful; see the notes after them.", "values": {"bulk_modulus_GPa": 61.0, "shear_modulus_GPa": 19.5, "young_modulus_GPa": 52.9, "poisson_ratio": 0.36, "elastically_stable": true, "elastic_constants_GPa": {"C11": 90.9, "C12": 55.3, "C13": 27.0, "C22": 93.8, "C23": 29.3, "C33": 164, "C44": 9.0, "C55": 10.3, "C66": 26.9, "C15": 0.6, "C25": -6.9, "C35": -14.1, "C46": -4.5}, "density_g_per_cm3": 2.79, "hydrostatic_bulk_modulus_GPa": 58.6, "bulk_modulus_bounds_GPa": [58.6, 63.5], "shear_modulus_bounds_GPa": [14.0, 25.0], "universal_anisotropy_index": 4.0, "bulk_over_shear_modulus": 3.13, "young_moduli_along_x_y_z_GPa": [54.4, 55.0, 136], "linear_compressibilities_along_x_y_z_per_TPa": [5.33, 6.78, 4.97], "longitudinal_sound_speed_km_per_s": 5.59, "transverse_sound_speed_km_per_s": 2.64, "mean_sound_speed_km_per_s": 2.98, "debye_temperature_K": 405, "minimum_lattice_thermal_conductivity_W_per_m_K": 1.3}, "structure": {"cell": {"a": 10.679, "b": 7.397, "c": 11.443, "beta": 111.96}, "sites": [["Na", "8f", 0.1441, 0.0874, 0.0352], ["Zn", "4e", 0, 0.3663, 0.25], ["B", "8f", 0.0931, 0.2981, 0.5118], ["B", "8f", 0.1188, 0.2937, 0.7361], ["B", "8f", 0.2356, 0.476, 0.1517], ["O", "4e", 0, 0.6274, 0.25], ["O", "8f", 0.022, 0.2351, 0.3962], ["O", "8f", 0.084, 0.2078, 0.6131], ["O", "8f", 0.1772, 0.4493, 0.5315], ["O", "8f", 0.1863, 0.1711, 0.8413], ["O", "8f", 0.2095, 0.453, 0.7496]], "relaxed_in": "r²SCAN", "starting_structure": "a calculated one from the Materials Project"}, "ground_state": {"method": "r²SCAN", "program": "dft", "energy_above_hull_meV_per_atom": 8, "magnetic_order": "none"}, "notes_on_the_results": {"notes": ["The crystal is so anisotropic that its polycrystal's shear modulus, and what follows from that, is only a rough guide.", "The remaining notes are on the crystal's structure and ground state.", "The crystal's relaxation began in space group Cc with 40 atoms in the primitive cell, and ended within 0.03 Å of the higher symmetry of space group C2/c."]}, "run_times": {"this_property": ["r²SCAN relaxation in a fixed cell for the elastic constants, 9 runs (40 atoms, 48 k-points): from 18 s (1 step) to 69 s (7 steps) on 16 vCPUs (AMD EPYC), summing to 7.5 min."]}}